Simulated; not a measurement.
{"formula": "CaNi4In2", "space_group": "I4/mcm", "property": "optical response and colour of a metal", "method": {"name": "r²SCAN", "program": "dft", "known_error": "In our tests on 21 metals, its reflectance near 633 nm missed the measured one by 4 percentage points in the median, but by 19 to 28 in copper, TiN and AuAl₂, and in an earlier test by 38 in VN."}, "notes": ["The spectrum is that of independent particles, without local fields or spin–orbit coupling. The free electrons' damping isn't calculated, but taken as 0.1 eV. The transitions between bands are smeared by 0.1 eV, and their lifetimes, which would smooth peaks and dips, are left out.", "A reflectance is a flat surface's at normal incidence, and the colour is that of its mirror reflection in daylight. They and ε are means over polarisations. The film is free-standing and has that mean ε, and the sunlight is AM1.5G. The sphere is far smaller than the wavelength, and a value for a range is a mean over photon energy.", "The lowest plasmon is taken as the first energy at which ε₁ rises through zero with an ε₂ under 2, or under 5 if that zero is sharp. The strongest peak of energy loss can lie far higher. Over 8 eV ε₁ often grazes zero, so the plasmon can be many eV wide, and another zero could have counted. Its energy hasn't been tested against measurement."], "structure": {"cell": {"a": 7.626, "c": 7.894}, "sites": [["Ca", "4a", 0, 0, 0.25], ["Ni", "16l", 0.1354, 0.6354, 0.1671], ["In", "8h", 0.3379, 0.8379, 0]], "relaxed_in": "r²SCAN", "starting_structure": "a calculated one, made by putting other elements into a structure from the Materials Project or the Crystallography Open Database and relaxing it with the learned potential PET-OMat"}, "values": {"unscreened_plasma_energy_of_free_electrons_eV": 3.36, "least_unscreened_plasma_energy_over_polarisations_eV": 2.72, "polarisation_of_plasmon_and_onset": "along c", "lowest_plasmon_eV": 11.98, "interband_onset_eV": null, "reflectance_percent": {"450 nm": 43, "550 nm": 52, "633 nm": 53, "650 nm": 54}, "permittivity_at_633_nm": {"ε1": -3.3, "ε2": 14}, "interband_ε2": {"0.5 eV": 60, "0.75 eV": 53, "1 eV": 35, "1.25 eV": 27, "1.5 eV": 18, "2 eV": 14, "3 eV": 10, "5 eV": 5.7}, "plasmonic_quality_−ε1/ε2_at_633_nm": 0.24, "colour_CIELAB": {"L*": 77, "a*": -1, "b*": 8, "C*": 8}, "sunlight_absorbed_by_an_opaque_piece_percent": 41, "daylight_through_a_10_nm_film_percent": 34, "width_of_hyperbolic_range_eV": 0.0, "absorption_of_a_small_sphere_in_water_um2_per_um3": {"400 to 700 nm": 22, "700 to 1350 nm": 6.1}, "mean_interband_ε2_from_800_to_2500_nm": 38}, "ground_state": {"method": "r²SCAN", "program": "dft", "energy_above_hull_meV_per_atom": 51, "magnetic_order": "none"}, "notes_on_the_results": {"notes": ["The free electrons' plasma energy is 3.36 eV (2.7 across c and 4.4 along c). The plasmon is given for light polarised along c, where the crystal conducts best. That polarisation's ε₁ first rises through zero at 3.74 eV, but with an ε₂ of 6.7 that is too damped to count as a plasmon. The lowest zero that is sharp, or has little loss, is the plasmon at 11.98 eV.", "For light polarised along c, the ε₂ of the transitions between bands is already over 1 at 0.3 eV, the lowest energy that is looked at, so no onset is given. A clear window, in which it stays under 1 just above the plasmon, is looked for only where the plasmon lies under 5 eV.", "At 633 nm, depending on the polarisation, it reflects 54% across c and 51% along c, a contrast of 3 points.", "The absorption of a small sphere of it in water has no strong, clear peak between 0.5 and 5 eV, but rises to 83 μm² per μm³ by 5 eV. The sphere's plasmon needs ε₁ near −3.5 and a small ε₂.", "From 2.69 eV to 3.61 eV, ε₁ is negative for one polarisation and positive for another, and that is the widest of several such stretches. But to count as hyperbolic it has to be larger in size than ε₂ in both, and no such range is 0.05 eV wide. Within that stretch it comes nearest at 3.36 eV, where ε is 1.2 + 9.6i across c and −3.1 + 7.9i along c."]}, "run_times": {"this_property": ["r²SCAN single point with independent-particle optics (14 atoms, 256 k-points, 230 bands, k·p interpolation between the k-points): 2.7 min on 4 vCPUs (AMD EPYC)."]}}